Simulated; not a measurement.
{"formula": "SnGeSe3", "space_group": "P-31m", "property": "electric field gradients and quadrupole couplings", "method": {"name": "r²SCAN+rVV10", "program": "dft", "known_error": "In our tests on 74 crystals, 83 quadrupole couplings of various elements lay typically 10% from the measured ones, and within 25% four times in five, though small ones can be far off."}, "notes": ["The gradients are for atoms at rest. Vzz is the tensor's principal value of largest size. A coupling is the size of eQVzz/h, for the isotope's tabulated quadrupole moment Q (Stone, IAEA, INDC(NDS)-0833, 2021).", "Spin–orbit coupling is left out, which can move the gradients at and beside Sn. In our tests it moved some heavy elements' by next to nothing, and Bi's in Bi₂Se₃ by over half."], "caution": "Some of these results are doubtful; see the notes after them.", "structure": {"cell": {"a": 6.667, "c": 6.753}, "sites": [["Sn", "2c", "1/3", "2/3", 0], ["Ge", "2e", 0, 0, 0.1772], ["Se", "6k", 0.3392, 0, 0.2771]], "relaxed_in": "r²SCAN+rVV10", "starting_structure": "a calculated one from the Alexandria database"}, "values": {"sites": {"Sn": {"Vzz_1e21_V_per_m2": 0.04}, "Ge": {"Vzz_1e21_V_per_m2": -5.27, "asymmetry": 0.0, "Vzz_axis": "along c (towards a neighbouring Ge)", "isotope": "73Ge", "quadrupole_coupling_size_MHz": 25.0, "highest_NQR_line_MHz": 4.16}, "Se": {"Vzz_1e21_V_per_m2": 22.6, "asymmetry": 0.62}}}, "ground_state": {"method": "r²SCAN+rVV10", "program": "dft", "energy_above_hull_meV_per_atom": 28, "magnetic_order": "none"}, "notes_on_the_results": {"notes": ["By Löwdin's projections, Ge's p orbital along the axis of Vzz holds 0.87 electrons, and the two across it 0.76 each on average. These counts move charge from anions to cations, so they compare only between sites with like neighbours, and to about 0.03 electron. In our tests an imbalance of under 0.2 electron followed the gradient poorly.", "At Sn and Se, a coarser mesh of k-points may change the gradient by up to a quarter, or by 0.04 × 10²¹ V/m² where it is small.", "At Sn the asymmetry comes out as 0.00. Only Vzz is given as a value, and it shows only that the gradient is near zero, since in a metal so small a one may be mostly the k-mesh's noise.", "The remaining notes are on the crystal's structure and ground state.", "Another structure of this formula, one built by analogy with a form of SnGeS₃, in space group P2_1/c, lies 21 meV per atom below the crystal."]}, "run_times": {"this_property": ["r²SCAN+rVV10 single point with electric field gradients, 2 runs (10 atoms): 16 s (10×10×10 k-mesh) and 23 s (12×12×12 k-mesh) on 16 vCPUs (AMD EPYC).", "r²SCAN+rVV10 single point (10 atoms, 8×8×8 k-mesh): 17 s on 16 vCPUs (AMD EPYC).", "Together these used 15 vCPU-minutes."]}}